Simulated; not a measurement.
{"formula": "CsScH2As2O8", "space_group": "P2_1/c", "property": "spin–orbit splittings at the band edges", "method": {"name": "r²SCAN with spin–orbit coupling", "program": "dft", "known_error": "In our tests on 11 semiconductors with no atom heavier than tellurium, r²SCAN's split-off energies were typically 5% under the measured ones (in Carrier and Wei, arXiv:cond-mat/0403409), while its gaps are usually too narrow, and its spin splittings have had only one test against measurement (Sakano et al., arXiv:1205.3005)."}, "notes": ["The bands, and so the gap, were made self-consistent with spin–orbit coupling, with no atom moved.", "The crystal has an inversion, which with time reversal keeps every level twofold, so no band's spins are split.", "The remaining notes are on the crystal's structure and ground state.", "The gap in r²SCAN is typically 20 to 30% too narrow, by our tests."], "values": {"r²SCAN_gap_without_the_coupling_eV": 4.79, "r²SCAN_gap_with_the_coupling_eV": 4.79, "valence_top_at": "Γ", "conduction_bottom_at": "Γ", "valence_spin_splitting_meV": 0, "valence_spin_splitting_coefficient_α_eV_Å": 0, "conduction_spin_splitting_meV": 0, "conduction_spin_splitting_coefficient_α_eV_Å": 0}, "structure": {"cell": {"a": 5.559, "b": 9.405, "c": 15.026, "beta": 95.66}, "sites": [["Cs", "4e", 0.2338, 0.0048, 0.3925], ["Sc", "4e", 0.2459, 0.0351, 0.8466], ["H", "4e", 0.243, 0.7076, 0.5378], ["H", "4e", 0.3279, 0.1916, 0.6718], ["As", "4e", 0.2143, 0.1499, 0.0595], ["As", "4e", 0.2785, 0.7503, 0.1892], ["O", "4e", 0.0713, 0.6308, 0.7123], ["O", "4e", 0.0749, 0.6141, 0.4241], ["O", "4e", 0.229, 0.5914, 0.2327], ["O", "4e", 0.2418, 0.1794, 0.9518], ["O", "4e", 0.2579, 0.7072, 0.0753], ["O", "4e", 0.2809, 0.183, 0.6062], ["O", "4e", 0.4102, 0.0317, 0.1063], ["O", "4e", 0.4374, 0.1955, 0.7792]], "relaxed_in": "r²SCAN", "starting_structure": "a measured one from the Crystallography Open Database"}, "ground_state": {"method": "r²SCAN", "program": "dft", "energy_above_hull_meV_per_atom": 0, "magnetic_order": "none"}, "notes_on_the_results": {"notes": ["Without the coupling, neither edge is a threefold level that lies clear of the other bands, so no split-off energy is given."]}, "run_times": {"this_property": ["r²SCAN+SOC single point with band energies (56 atoms, 16 k-points, with a search for the band edges over many further k-points): 45 s on 16 vCPUs (AMD EPYC)."]}}